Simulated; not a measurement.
{"step": "CH2OH* → HCHO* + H*", "face": "CoSi(100)", "about": "Part of a network of reactions for the thermal atomic layer deposition of CoSi on itself. The slab was cut from the crystal at rev-vdW-DF2's lattice (a = 4.419 Å), and is 7.5 Å thick, with its lowest 50% of atoms held and Co and Si outermost. In rev-vdW-DF2 it had the lowest surface energy, by only 1 to 3%, of 29 endings of 6 low-index faces that aren't polar, each in its smallest cell, at chemical potentials midway between those of the film's equilibria with its two neighbouring solids. In rev-vdW-DF2's tests of this slab with Cl, CO and an adatom, a finer k-mesh than the energies' moved an energy of adsorption by up to 0.008 eV (0.5%), a wider cell (where the site was the same) by 0.005 eV (0.3%), and more held layers by 0.01 eV (0.7%), where the percentages are of those energies' mean size. The clean slab has no moment in rev-vdW-DF2, but r²SCAN+rVV10 has a magnetic state that is 20 meV an atom lower, which isn't used.", "method": "Plane-wave PAW DFT in our DFT code. rev-vdW-DF2 made the structures and vibrations, from starts that learned potentials proposed, and r²SCAN+rVV10, optB88-vdW and RPBE are single points on those structures. optB88-vdW is close kin to rev-vdW-DF2, so their agreement shows little, and RPBE has no dispersion, so it binds large fragments too weakly. A star marks what is adsorbed. Each fragment is alone in its cell on a clean face, where a film that grows is crowded and rough. Energies are electronic, with no zero-point energy unless they say so. The slab is Co48Si48, with its lowest 48 atoms held, in a cell of 1.17 nm² by 22.5 Å, with a dipole correction. Its k-mesh is 2×2 shifted for structures and 3×3 for energies, which are extrapolated from a Gaussian smearing of 0.2 eV. Each energy had a search for lower electronic states. rev-vdW-DF2's also tested for a magnet, and the other methods have spin only where it found one. Wavenumbers are with the slab held still, so by the reduced mass the stretch of a bond to one of its atoms is too low, by up to about half where that atom is much the lighter. Reactants and products are each at their lowest found, and apart, from runs that aren't among those timed here. Atoms count as bonded within 1.22 times the sum of their covalent radii plus 0.1 Å, and hollows of different stacking aren't told apart.", "search": "The learned potential PET-MAD began 18 scans and 40 guesses with the bonds half made, and refined the lowest, which it also tried at 24 other places. Another learned potential climbed from 32 copies of the lowest tops. DFT tried 3 of the lowest paths, and a lower one may exist. Moves between sites and conformers are taken to be faster than the step. One calculator jumped between all these structures, which is the likely cause of any warning on its trajectory's energy.", "known_errors": ["Against 15 barriers of small molecules on Ru, Rh, Ir and NiAl, derived from measurements (three are those of functionals that match molecular beams, one of them RPBE), the mean absolute error was 0.41 eV (46% of the mean size) in rev-vdW-DF2, 0.50 (55%) in r²SCAN+rVV10, 0.35 (39%) in optB88-vdW and 0.16 (18%) in RPBE. On average rev-vdW-DF2 put the 7 from the gas 0.56 eV (77%) too low, the 5 splittings on the surface 0.29 eV (31%) too low and the 3 recombinations 0.28 eV (22%) too high. In rev-vdW-DF2, 29 differences between them of over 0.2 eV (0.87 on average) were 58% off, and 86% had the right sign. So rev-vdW-DF2 missed our pass mark (0.2 eV and 25%, with differences under 50% off and 85% right in sign). RPBE met it. Trends between faces are barely tested. No measured case had a halogen, a precursor or a large ligand, or was on Mo or a silicide.", "A random 162 steps were searched again on PET-MAD alone, about three times as hard and from another seed. In rev-vdW-DF2 its top was over 0.1 eV lower (about 14% of a typical barrier) in 24, and that much higher in 11. Only 10 of the lower ones were converged saddles that lead to the products, and those were at most 0.5 eV lower.", "As a test of the program alone, VASP made r²SCAN+rVV10 single points on the same structures for 1099 steps of smaller fragments without spin. Its barriers differed from our DFT code's by a mean 0.004 eV (0.6% of their mean size), and by at most 0.03."], "outcome": "The top is a saddle that was converged on DFT's forces, with a negative curvature along its mode. DFT relaxations from its two sides gave the structures before and after it. Those could stop at 0.05 eV/Å, so either may be a shelf and no true minimum.", "top_above_the_reactants_eV": {"rev-vdW-DF2": 0.6, "r²SCAN+rVV10": 0.73, "optB88-vdW": 0.7, "RPBE": 0.74, "range": "0.14 eV, 20% of their mean size (0.13 eV without RPBE)"}, "reaction_energy_eV": {"rev-vdW-DF2": -0.3, "r²SCAN+rVV10": -0.28, "optB88-vdW": -0.28, "RPBE": -0.2, "range": "0.10 eV, 38% of their mean size (0.02 eV without RPBE)", "signs": "agree"}, "rates": {"about": "By transition-state theory, at kT/h over the highest in free energy of the top and the two sides, with no tunnelling, diffusion or count of equivalent paths. Where two fragments meet, a constant is per site, and is to be multiplied by both coverages. The adsorbate's atoms vibrate harmonically on a rigid slab, with imaginary modes and those under 50 cm⁻¹ raised to that, which understates the entropy of what is loosely bound.", "°C": [200, 300, 400], "forward": {"rev-vdW-DF2_zero_point_change_to_the_top_eV": -0.22, "rev-vdW-DF2_prefactor_over_the_top_at_300_°C_per_s": "4.1e+12", "log10_rate_constant_per_s": {"rev-vdW-DF2": [8.5, 9.2, 9.8], "r²SCAN+rVV10": [7.1, 8.1, 8.8], "optB88-vdW": [7.4, 8.4, 9.1], "RPBE": [6.9, 8.0, 8.7], "range": [1.6, 1.2, 1.1], "range_without_RPBE": [1.4, 1.1, 1.0]}}, "backward": {"rev-vdW-DF2_zero_point_change_to_the_top_eV": -0.03, "rev-vdW-DF2_prefactor_over_the_top_at_300_°C_per_s": "6.1e+12", "log10_rate_constant_per_s": {"rev-vdW-DF2": [3.5, 5.2, 6.3], "r²SCAN+rVV10": [2.4, 4.2, 5.5], "optB88-vdW": [2.7, 4.5, 5.8], "RPBE": [3.1, 4.8, 6.0], "range": [1.1, 1.0, 0.8], "range_without_RPBE": [1.1, 1.0, 0.8]}}}, "in_rev-vdW-DF2": {"apart": {"CH2OH*": "C to 1 Si; O to 1 Co", "HCHO*": "C to 1 Co; O to 1 Si", "H*": "H to 1 Co and 1 Si"}, "along_the_path": {"before": {"eV_against_the_top_on_the_structures_mesh": -0.49, "parting_O4–H5_Å": 0.99, "bonded": "C to 1 Co; O to 1 Si"}, "top": {"eV_against_the_top_on_the_structures_mesh": 0.0, "parting_O4–H5_Å": 1.34, "bonded": "C to 1 Co; O to 1 Si; H to 1 Co"}, "after": {"eV_against_the_top_on_the_structures_mesh": -0.75, "parting_O4–H5_Å": 2.56, "bonded": "C to 1 Co; O to 1 Si; H to 2 Co"}}, "at_the_top": {"bonds_to_the_slab_Å": {"C1–Co(s)": [1.98], "O4–Si(s)": [1.82], "H5–Co(s)": [1.76]}, "own_bonds_Å": {"C1–H2": 1.1, "C1–H3": 1.11, "C1–O4": 1.46}, "bader_charge_e": -0.71, "bader_charges_e": {"C1": 0.16, "H2": 0.03, "H3": 0.05, "O4": -1.16, "H5": 0.21}, "work_function_eV": {"clean": 4.79, "with_it": 4.68}, "d_band_centre_of_the_bonded_atoms_when_clean_eV": -1.2, "largest_move_of_a_slab_atom_Å": 0.18, "wavenumbers_cm-1": "1177i 155 225 267 426 450 599 842 876 1027 1086 1166 1372 2880 3003", "structure_Å": "C1 0.00 0.00 1.72; H2 -0.98 -0.08 2.22; H3 0.70 0.63 2.31; O4 0.58 -1.34 1.64; H5 -0.20 -2.06 0.83; Co(s) 0.23 1.07 0.08; Si(s) 1.43 -1.14 0.05; Co(s) -0.28 -2.65 -0.82"}}, "run_times": ["a search for a fragment's poses with the learned potential PET-MAD (101 atoms): 299 s on 16 vCPUs (AMD EPYC).", "a search for a step's saddles with the learned potential PET-MAD (101 atoms): 612 s on 16 vCPUs (AMD EPYC).", "rev-vdW-DF2 search for a saddle and its ends in our DFT code, with the learned potential PET-MAD choosing the steps (101 atoms): 802 s on 16 vCPUs (AMD EPYC).", "rev-vdW-DF2 relaxation of a slab in our DFT code (96 atoms): 26 s on 16 vCPUs (AMD EPYC).", "rev-vdW-DF2 single point on a slab in our DFT code, with a search for lower electronic states, 3 runs (96 to 101 atoms): 20 to 592 s each on 16 vCPUs (AMD EPYC).", "r²SCAN+rVV10 single point on a slab in our DFT code, with a search for lower electronic states, 2 runs (96 to 101 atoms): 140 to 174 s each on 16 vCPUs (AMD EPYC).", "optB88-vdW single point on a slab in our DFT code, with a search for lower electronic states, 2 runs (96 to 101 atoms): 38 to 85 s each on 16 vCPUs (AMD EPYC).", "RPBE single point on a slab in our DFT code, with a search for lower electronic states, 2 runs (96 to 101 atoms): 33 to 53 s each on 16 vCPUs (AMD EPYC).", "searches for saddles and their ends with a learned potential, and not DFT (101 atoms): 6 s on one shared H100.", "rev-vdW-DF2 force constants of an adsorbate by finite differences in our DFT code (101 atoms): 564 s on 16 vCPUs (AMD EPYC)."]}